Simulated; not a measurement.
{"formula": "Rb2PdRh2S4", "space_group": "Fmmm", "property": "altermagnetism and spin splitting", "method": {"name": "r²SCAN", "program": "dft", "known_error": "Its classing of a given order agreed with a second analysis for all 137 antiferromagnets in our tests, so it is as sure as the calculated order and structure."}, "notes": ["The remaining notes are on the crystal's structure and ground state.", "r²SCAN can choose the wrong magnetic order, or give one to a crystal that really has none."], "caution": "The crystal's structure or ground state is in some doubt; see the notes after the results.", "structure": {"cell": {"a": 6.006, "b": 10.578, "c": 13.76}, "sites": [["Rb", "8i", 0, 0, 0.3418], ["Pd", "4a", 0, 0, 0], ["Rh", "8e", 0.25, 0.25, 0], ["S", "16m", 0, 0.1666, 0.1133]], "relaxed_in": "r²SCAN", "starting_structure": "a calculated one from the Open Quantum Materials Database"}, "values": {"is_altermagnet": false, "largest_spin_moment_within_a_sphere_μB": 0.67, "best_other_order_less_best_altermagnet_meV_per_magnetic_atom": -77}, "ground_state": {"method": "r²SCAN", "program": "dft", "energy_above_hull_meV_per_atom": 27, "magnetic_order": "antiferromagnetic"}, "notes_on_the_results": {"notes": ["In the calculated order, spins are parallel out to 6.08 Å, and opposed in all of the Rh–Rh pairs at 6.88 Å and in all at 7.51 Å. The real crystal's pattern can be another.", "It isn't an altermagnet, since a translation takes one spin's atoms to the other's, which makes the two spins' bands the same at every k-point. Of the orders that were searched, the best altermagnet lies 77 meV per Rh higher. That compares the best order of each sort on the structure and k-points of the search's rougher runs, and so leaves out what each gains by relaxing.", "The remaining notes are on the crystal's structure and ground state.", "Calculated moments can open a gap as narrow as this crystal's in one that is really a metal, as r²SCAN's do in TaSe₂, though a real gap may also be wider.", "The ground state leaves out spin–orbit coupling, which is strong on Rh, and can change or remove the moments, and with them the order and any gap."]}}